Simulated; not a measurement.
{"formula": "La8Ir4Pd", "space_group": "C2/m", "property": "plasma frequency and Fermi velocity", "method": {"name": "r²SCAN", "program": "The DFT code and BoltzTraP2 26.3.1", "known_error": "In our tests on 28 metals, its plasma frequencies missed the measured ones by 13% in the median and were mostly too high, most of all in the magnets Fe and FeSn, at 1.7 and 2.6 times the measured."}, "notes": ["BoltzTraP2 interpolated the bands from 2944 irreducible k-points. The sums over the Fermi surface are at 300 K, without spin–orbit coupling. The plasma frequency is Drude's, unscreened. All electrons are taken to have one mean free path λ, which isn't calculated. Correlations that make electrons heavier are left out.", "These are the figures of the magnetic order that is given, and can change much with that order."], "caution": "The crystal's structure or ground state is in some doubt; see the notes after the results.", "structure": {"cell": {"a": 17.999, "b": 4.269, "c": 13.124, "beta": 125.79}, "sites": [["La", "4i", 0.0617, 0, 0.6794], ["La", "4i", 0.1795, 0, 0.0375], ["La", "4i", 0.3025, 0, 0.4353], ["La", "4i", 0.4484, 0, 0.802], ["Ir", "4i", 0.1232, 0, 0.3899], ["Ir", "4i", 0.3704, 0, 0.1444], ["Pd", "2a", 0, 0, 0]], "relaxed_in": "r²SCAN", "starting_structure": "a calculated one from the Alexandria database"}, "values": {"plasma_frequency_eV": 2.59, "rms_fermi_velocity_1e5_m_per_s": 3.19, "resistivity_times_mean_free_path_1e-16_ohm_m2": 25.2, "lowest_plasma_frequency_eV": 2.35, "highest_plasma_frequency_eV": 2.76, "resistivity_times_mean_free_path_along_best_axis_1e-16_ohm_m2": 23.4, "resistivity_times_mean_free_path_along_worst_axis_1e-16_ohm_m2": 29.6, "spin_polarisation_of_current_percent": 24}, "ground_state": {"method": "r²SCAN", "program": "dft", "energy_above_hull_meV_per_atom": 13, "magnetic_order": "ferromagnetic", "kind_of_order_is_decided_in_this_method": false}, "notes_on_the_results": {"notes": ["The plasma frequency is 2.76 eV at 16° from the normal to the bc plane, 2.65 along b and 2.35 at 16° from c, with a root mean square of 2.59.", "The resistivity times λ is 23.4 × 10⁻¹⁶ Ω m² at 18° from the normal to the bc plane, 23.6 along b and 29.6 at 18° from c, with a harmonic mean of 25.2.", "The mean plasma frequency is 2.04 eV for the majority spin and 1.60 eV for the minority spin, which add in squares. In these sums the two spins have 0.41 and 0.38 states per eV and atom, with root-mean-square velocities of 3.48 and 2.84 × 10⁵ m/s. With one relaxation time, the current's spin polarisation is 24%, in favour of the majority spin.", "The remaining notes are on the crystal's structure and ground state.", "The magnetic order is undecided, since the lowest states are too close to rank with confidence. DFT often gives a metal weak moments that the real one lacks, so this one's may not be real."]}, "run_times": {"this_property": ["r²SCAN single point with band energies, 16 runs (13 atoms, 240 k-points, spin-polarised): from 91 s (bands at 377 k-points) to 7.2 min (bands at 490 k-points) on 16 vCPUs, summing to 56 min.", "BoltzTraP2, band interpolation and Boltzmann transport, 5 runs (13 atoms, 14 bands): from 3 s (64 irreducible k-points) to 48 s (2,944 irreducible k-points) on 4 vCPUs, summing to 65 s.", "Together these used 15 vCPU-hours."]}}